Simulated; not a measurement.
{"formula": "ScHf5N6", "space_group": "C2/m", "property": "Raman spectrum", "method": {"name": "harmonic modes at Γ, from force constants by perturbation theory in r²SCAN", "program": "The DFT code, with our own scripts for the modes and their symmetries", "known_error": "In our tests on 8 metals, half of 23 measured Raman lines were met within 2.1%, but three were 13 to 15% off."}, "notes": ["Only a few kinds of bond are examined in naming a mode's motion, so it may also stretch others.", "The lines' areas aren't calculated.", "The k-points can move a metal's low modes far: in our tests a denser mesh raised one by half in one metal, and made a large imaginary one real in another.", "The values leave out spin–orbit coupling."], "caution": "Some of these results are doubtful; see the notes after them.", "values": {"lines_allowed_by_symmetry": 15, "strongest_line_cm-1": null, "strongest_line_percent_of_area": null, "strongest_line_efficiency_1e-9_per_cm_per_sr": null, "total_efficiency_1e-9_per_cm_per_sr": null, "lines": [{"frequency_cm-1": 111, "symmetry": "Bg", "kinetic_energy_and_motion": "Hf 100%"}, {"frequency_cm-1": 129, "symmetry": "Bg", "kinetic_energy_and_motion": "Hf 100%"}, {"frequency_cm-1": 145, "symmetry": "Ag", "kinetic_energy_and_motion": "Hf 99%"}, {"frequency_cm-1": 152, "symmetry": "Ag", "kinetic_energy_and_motion": "Hf 99%"}, {"frequency_cm-1": 158, "symmetry": "Bg", "kinetic_energy_and_motion": "Hf 99%"}, {"frequency_cm-1": 166, "symmetry": "Bg", "kinetic_energy_and_motion": "Hf 99%"}, {"frequency_cm-1": 476, "symmetry": "Bg", "kinetic_energy_and_motion": "N 99%; stretches Hf–N"}, {"frequency_cm-1": 483, "symmetry": "Ag", "kinetic_energy_and_motion": "N 99%; stretches Hf–N"}, {"frequency_cm-1": 491, "symmetry": "Bg", "kinetic_energy_and_motion": "N 99%; stretches Hf–N"}, {"frequency_cm-1": 499, "symmetry": "Ag", "kinetic_energy_and_motion": "N 100%; stretches Hf–N"}, {"frequency_cm-1": 513, "symmetry": "Bg", "kinetic_energy_and_motion": "N 100%; stretches Hf–N"}, {"frequency_cm-1": 517, "symmetry": "Ag", "kinetic_energy_and_motion": "N 100%; stretches Hf–N"}, {"frequency_cm-1": 522, "symmetry": "Ag", "kinetic_energy_and_motion": "N 100%; stretches Hf–N"}, {"frequency_cm-1": 524, "symmetry": "Ag", "kinetic_energy_and_motion": "N 100%; stretches Hf–N"}, {"frequency_cm-1": 526, "symmetry": "Bg", "kinetic_energy_and_motion": "N 100%; stretches Hf–N"}], "optical_modes_by_where_symmetry_allows_them": {"Raman": "7Ag + 8Bg", "infrared": "7Au + 11Bu"}}, "structure": {"cell": {"a": 5.533, "b": 9.583, "c": 5.533, "beta": 109.45}, "sites": [["Sc", "2a", 0, 0, 0], ["Hf", "2d", 0, 0.5, 0.5], ["Hf", "4g", 0, 0.3336, 0], ["Hf", "4h", 0, 0.1644, 0.5], ["N", "4i", 0.2502, 0, 0.7518], ["N", "8j", 0.2496, 0.3332, 0.7487]], "relaxed_in": "r²SCAN", "starting_structure": "a calculated one from the Alexandria database"}, "ground_state": {"method": "r²SCAN", "program": "dft", "energy_above_hull_meV_per_atom": 14, "magnetic_order": "none"}, "notes_on_the_results": {"notes": ["In r²SCAN the crystal has no gap, so any laser would be in resonance.", "A separate calculation of its harmonic spectrum, by frozen waves, found no imaginary mode at its own wavevectors."]}, "run_times": {"this_property": ["r²SCAN DFPT Γ-point phonons with their ground state (12 atoms, 9×9×9 k-mesh): 1.8 h on 16 vCPUs (Intel Xeon)."]}}